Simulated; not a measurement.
{"formula": "La2CrO6", "space_group": "C2/c", "property": "Seebeck coefficient against doping and temperature", "of": {"carriers": "holes"}, "method": {"name": "Boltzmann equation at a constant relaxation time, on HSE06's bands with spin–orbit coupling, as our own script fitted them to its levels and r²SCAN's", "program": "The DFT code and BoltzTraP2 26.3.1", "known_error": "In our only tests with gaps over 1 eV in r²SCAN, on three oxides and TiCoSb, whose gaps reach 2.2 eV, it fell short of all 14 measured coefficients, typically by a third. Our checks add no k-points between the lines that a note describes, so a value can occasionally be off by several times what they show, above all where many bands cross near an edge, as in a supercell."}, "notes": ["Each mass is that of one parabolic band with as many holes and the same conductivity or Seebeck coefficient.", "The values without an axis are for grains of all orientations side by side. In so low a symmetry the axes are the conductivity's principal ones, which are found anew at each doping and temperature.", "While one sign of carrier conducts, the coefficient depends on how the relaxation time changes with energy, and not on its length. The second set of values has scattering in proportion to the density of states, which in doped crystals missed measurements by more, nearly always falling short, and sometimes had the wrong sign.", "Doping only moves the Fermi level in the static crystal's bands, which is crude at 10²¹ per cm³. Phonon drag and polarons are left out, and whether the crystal can be so doped or so heated isn't calculated.", "The remaining notes are on the crystal's structure and ground state.", "The gap in r²SCAN is typically 20 to 30% too narrow, by our tests."], "caution": "Some of these results are doubtful; see the notes after them.", "values": {"net_doping_per_cm3": [1e+18, 1e+19, 1e+20, 1e+21], "seebeck_coefficient_microvolt_per_K": {"300 K": [776, 578, 380, 187], "600 K": [827, 628, 430, 230], "900 K": [850, 651, 453, 253]}, "seebeck_coefficient_with_scattering_by_density_of_states_microvolt_per_K": {"300 K": [728, 530, 334, 152], "600 K": [814, 615, 417, 223], "900 K": [853, 655, 457, 260]}, "seebeck_coefficient_by_axis_microvolt_per_K": {"best conducting": {"300 K": [784, 586, 388, 195], "600 K": [832, 634, 435, 235], "900 K": [852, 653, 454, 254]}, "second": {"300 K": [770, 572, 374, 181], "600 K": [823, 625, 426, 227], "900 K": [850, 652, 453, 254]}, "third": {"300 K": [744, 546, 348, 155], "600 K": [797, 598, 400, 200], "900 K": [828, 630, 431, 232]}}, "conductivity_over_relaxation_time_1e18_per_ohm_m_s": {"300 K": [0.0074, 0.074, 0.73, 6.8], "600 K": [0.0051, 0.051, 0.51, 4.8], "900 K": [0.004, 0.04, 0.39, 3.8]}, "conductivity_over_relaxation_time_by_axis_1e18_per_ohm_m_s": {"best conducting": {"300 K": [0.012, 0.12, 1.2, 11], "600 K": [0.0089, 0.089, 0.89, 8.5], "900 K": [0.007, 0.07, 0.69, 6.7]}, "second": {"300 K": [0.0083, 0.083, 0.82, 7.5], "600 K": [0.0056, 0.056, 0.55, 5.2], "900 K": [0.0043, 0.043, 0.42, 4.0]}, "third": {"300 K": [0.0017, 0.017, 0.17, 1.4], "600 K": [0.00094, 0.0094, 0.093, 0.84], "900 K": [0.00064, 0.0064, 0.063, 0.59]}}, "fermi_level_below_the_valence_band_top_eV": {"300 K": [-0.17, -0.11, -0.05, 0.01], "600 K": [-0.4, -0.28, -0.17, -0.04], "900 K": [-0.65, -0.47, -0.29, -0.1]}, "conductivity_mass_in_electron_masses": {"300 K": [3.8, 3.8, 3.9, 4.2], "600 K": [5.5, 5.5, 5.5, 5.8], "900 K": [7.1, 7.1, 7.2, 7.5]}, "seebeck_mass_in_electron_masses": {"300 K": [8.9, 8.9, 8.9, 8.5], "600 K": [6.6, 6.6, 6.6, 6.2], "900 K": [5.3, 5.3, 5.2, 5.0]}, "highest_power_factor_over_relaxation_time_1e10_W_per_m_K2_s": {"300 K": 24, "600 K": 26, "900 K": 24}, "doping_at_that_power_factor_per_cm3": {"300 K": 1e+21, "600 K": 1e+21, "900 K": 1e+21}, "seebeck_coefficient_at_that_power_factor_microvolt_per_K": {"300 K": 187, "600 K": 230, "900 K": 253}, "gap_of_these_bands_eV": 3.29}, "structure": {"cell": {"a": 14.443, "b": 4.403, "c": 8.447, "beta": 107.29}, "sites": [["La", "8f", 0.1697, 0.0077, 0.0847], ["Cr", "4e", 0, 0.4581, 0.25], ["O", "8f", 0.0013, 0.2368, 0.4074], ["O", "8f", 0.0978, 0.3329, 0.7976], ["O", "8f", 0.2437, 0.4791, 0.622]], "relaxed_in": "r²SCAN", "starting_structure": "a measured one from the Crystallography Open Database"}, "ground_state": {"method": "r²SCAN", "program": "dft", "energy_above_hull_meV_per_atom": 0, "magnetic_order": "none"}, "notes_on_the_results": {"notes": ["The bands are r²SCAN's, corrected by a fit to HSE06's own levels at 37 k-points. Near the edges the fit misses a point that is left out of it by about 3 meV, on average.", "The bands have a gap of 3.29 eV, against a gap of 2.26 eV in r²SCAN with spin–orbit coupling. HSE06 places f bands only roughly, so these results would be unreliable if the narrow f bands of La lay near a band edge, which this calculation doesn't tell.", "Within 0.3 eV of their top, the valence bands have maxima at a point near k = (0.55, 0.24, −0.35) (4 valleys), at the zone-boundary point k = (1, 0, 0) (one valley, 0.01 eV lower), at a point near k = (1, 0.24, −0.5) (2 valleys, 0.04 eV lower), at a point near k = (0.01, 0.25, 0) (2 valleys, 0.21 eV lower) and further off at other points. Here k is in the reciprocal axes of the conventional cell. Valleys with a barrier of under 15 meV between them count as one. Where two bands cross, the interpolation can make the crossing look like a valley.", "The sums count the calculated bands' states within 1.2 eV of the band edges, with BoltzTraP2's limit on the Fermi function's argument (fd._FD_XMAX) set to 60. For the second set, our script finds the mean squared velocity at each energy in bins of 0.005 meV, on up to eight randomly shifted k-meshes.", "BoltzTraP2 interpolated the bands from 2,104 k-points that symmetry leaves distinct, and misses further points near the edges by about 1 meV. The crystal's lattice planes lie up to 8.1 Å apart, so each k-point near a band edge was put on a line of 16 across the zone, at right angles to those planes. As a check, the sums were repeated with lines of half as many, and with a Fourier series that is smoother from one line to the next, each time with other random shifts. That changes the given tables of Seebeck coefficients and conductivities by 3% or less, with a coefficient's size taken as at least 86 μV/K and at most 500.", "The highest power factor is sought among the dopings of 10¹⁷ to 10²¹ per cm³ that give the coefficient the carriers' own sign, and leave the Fermi level within 0.5 eV of the gap. At 300, 600 and 900 K it is still rising at one of those limits."]}, "run_times": {"this_property": ["r²SCAN+SOC single point with band energies, 24 runs (18 atoms, 36 k-points): from 12 s (bands at 7 k-points) to 5.1 min (bands at 100 k-points) on 16 vCPUs, summing to 37 min.", "Gaussian-process model of a hybrid's correction to the bands, 3 runs: 2 to 3 s each on 4 vCPUs (AMD EPYC), summing to 7 s.", "HSE06+SOC single point with band energies, 2 runs (18 atoms, 16 k-points, light settings): 2.9 min (bands at 12 k-points) and 3.1 min (bands at 18 k-points) on 16 vCPUs (AMD EPYC).", "BoltzTraP2, band interpolation and Boltzmann transport, 3 runs (18 atoms, 15 bands): from 22 s (1,064 irreducible k-points) to 47 s (2,104 irreducible k-points) on 4 vCPUs (AMD EPYC), summing to 1.8 min.", "BoltzTraP2, band interpolation and search for valleys (18 atoms, 15 bands, 208 irreducible k-points): 3 s on 4 vCPUs (AMD EPYC).", "Together these used 12 vCPU-hours."]}}